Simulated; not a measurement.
{"formula": "Mo2C", "space_group": "P-31m", "property": "surface energy and work function", "of": {"face": "(0 0 0 1)", "termination": "half a plane of C, with 3 Mo at 1.18 Å beneath it as cut"}, "method": {"name": "r²SCAN on a slab", "program": "dft", "known_error": "In our r²SCAN tests, work functions were 0.2 eV too low on average and up to 0.7 (37 faces of 16 crystals), and five elements' mean surface energies within 21% of measurement; compounds' are untested."}, "notes": ["The surface stress is rough: in our test on one face of a metal, it went from 0.8 to 1.9 N/m with the mesh and the thickness.", "The cut leaves half of one plane on each side, and a face that ends in a whole plane can have very different values.", "The cut breaks 38.2 Mo–Mo (2.93 Å) and 12.7 Mo–C (2.10 Å) bonds per nm², for the two new faces together.", "The slab is bare and stoichiometric. A learned potential (PET-OMat) chose its cut and starting positions, from which r²SCAN relaxed it. A reconstruction may have been missed, and no other thickness was tried."], "values": {"surface_energy_J_per_m2": 2.98, "work_function_eV": 5.1, "tensile_surface_stress_averaged_over_directions_N_per_m": 1.2, "outer_atoms_move_out_from_slab_middle_A": {"C": -0.22}}, "measured": ["Measured on Mo2C (phase not stated): work function 4.74 eV."], "structure": {"cell": {"a": 5.216, "c": 4.751}, "sites": [["Mo", "6k", 0.3334, 0, 0.2481], ["C", "1a", 0, 0, 0], ["C", "2d", "1/3", "2/3", 0.5]], "relaxed_in": "r²SCAN", "starting_structure": "a calculated one from the Open Quantum Materials Database", "slab": {"atoms": 54, "thickness_A": 14.3, "surface_cell": {"a": 5.22, "b": 9.03, "gamma": 90.0}}}, "ground_state": {"method": "r²SCAN", "program": "dft", "energy_above_hull_meV_per_atom": 19, "magnetic_order": "none"}, "notes_on_the_results": {"notes": ["Another cut of this face gives 3.04 J/m², as the mean of its two sides.", "The remaining notes are on the crystal's structure and ground state.", "The crystal lies 19 meV per atom above another structure of this formula, one from the Materials Project in space group Pbcn."]}, "run_times": {"this_property": ["The learned potential PET-OMat, screening and relaxations of candidate slabs, 3 runs (at most 112 atoms): from 44 s (1 face) to 3.0 min (12 faces) on 16 vCPUs, summing to 4.6 min.", "r²SCAN relaxation in a fixed cell, 6 runs (cell with vacuum): from 55 s (27 atoms, 49 k-points, 5 steps) to 24 min (90 atoms, 18 k-points, 8 steps) on 16 vCPUs (AMD EPYC), summing to 40 min.", "r²SCAN single point, 12 runs: from 8 s (9 atoms, 1,694 k-points) to 5.3 min (90 atoms, 32 k-points, cell with vacuum) on 16 vCPUs, summing to 18 min.", "Together these used 17 vCPU-hours.", "These runs were for 6 cuts of its faces together."]}}